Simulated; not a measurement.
{"formula": "ScTi2Al", "space_group": "Cmcm", "property": "a calculation that gave no result", "of": {"calculation": "magnetocrystalline anisotropy", "settings": {"functional": "r2SCAN", "self-consistent": false}}, "method": {"name": "magnetocrystalline anisotropy, for the crystal as relaxed in r²SCAN", "program": "dft"}, "caution": "The crystal's structure or ground state is in some doubt; see the notes after the results.", "structure": {"cell": {"a": 3.24, "b": 20.705, "c": 4.536}, "sites": [["Sc", "4c", 0, 0.2011, 0.25], ["Ti", "4c", 0, 0.5707, 0.25], ["Ti", "4c", 0, 0.9561, 0.25], ["Al", "4c", 0, 0.345, 0.25]], "relaxed_in": "r²SCAN", "starting_structure": "a calculated one from the Alexandria database"}, "ground_state": {"method": "r²SCAN", "program": "dft", "energy_above_hull_meV_per_atom": 76, "magnetic_order": "antiferromagnetic"}, "notes_on_the_results": {"notes": ["The anisotropy is not settled, since the spins' response to spin–orbit coupling could not be solved.", "The remaining notes are on the crystal's structure and ground state.", "Only some starts reach its moments, and DFT often gives such a metal moments that the real one lacks, so this one's may not be real.", "In its magnetic order, a distortion strains the crystal by up to 0.2% and shifts atoms by up to 0.02 Å, which is averaged out in the structure that is given."]}, "run_times": {"this_calculation": ["r²SCAN single point with force-theorem magnetic anisotropy, stopped by an error (16 atoms, 150 k-points, spin-polarised): 54 s on 16 vCPUs (AMD EPYC)."]}}